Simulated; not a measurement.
{"what": "Modifying a surface, as before an etch: O replaced by 2 F, on bare rutile SnO₂(110)", "coverage": "3 exchanges in the cell, which is 2.3 per nm², or 1/2 for each (1×1) cell of the unreconstructed face", "series": "The coverage changes, through 1, 2, 3, 4, 6 and 9 in the cell.", "method": "Plane-wave PAW DFT in our DFT code, with a smooth cutoff centred on 570 eV, a Γ-centred 2×2 mesh, a dipole correction, and Gaussian smearing of 0.02 eV, extrapolated to zero. Slabs and gases were relaxed in r²SCAN+rVV10. RPBE, rev-vdW-DF2 and HSE06 are single points on the r²SCAN+rVV10 structures and lattice, and of those only rev-vdW-DF2 has dispersion. The cell keeps the untreated lattice, so a modified layer can be strained. Energies have no zero-point, thermal or spin–orbit terms, and none is a barrier. Each slab's energy had a search for lower electronic states, spin-polarised ones included (a lighter one in HSE06). Each gas is the lowest of a few shapes, in each functional's own lowest spin, which needn't be the measured ground state.", "starting_surface": "Sn₄₈O₉₆, over 128.8 Å². The slab was cut from the bulk crystal, with 4 trilayers, of which the lowest 2 are held. Its back is bare and relaxed. Binding on this face changes with the number of layers. On the bare slab, split water is bound about 0.1 eV (6%) more weakly than with five or six.", "search": "Basin hopping with short anneals, on the learned potentials PET-MAD-XS and PET-MAD-S (1.6), which have no spin, tried 10,287 structures, with the added atoms on the surface, in its bonds and beneath it. The lowest structures at a lower coverage (repeated at other sites) and with other added elements were also tried here, first on a learned potential. The surface's own atoms could move, but none was added or lost beyond the exchange, which fixes only the net composition. A structure didn't count if a molecule had come off, if two like added atoms had bonded, if one lay among the held atoms, or if it stood over 6 Å above the starting top. DFT calculated 16 of them and relaxed 8, with PET-MAD-S choosing the optimiser's steps. The lowest in this cell needn't be the real surface's form, nor one that it can reach.", "known_errors": "This surface's values haven't been checked against measurements. On elemental metals, r²SCAN+rVV10 overbound 14 measured adatoms by a mean 12% of their bonds (0.41 eV), and RPBE erred by 5%. Against nine measured enthalpies of reactions among main-group gases, the bare electronic energies were off by a mean 2% (0.16 eV) in r²SCAN+rVV10, 8% in RPBE, 5% in rev-vdW-DF2 and 2% in HSE06. Against four of tungsten's fluorides, which also lack spin–orbit coupling, r²SCAN+rVV10 overbound by a mean 7% (0.9 eV). Removal energies haven't been checked against measurements, and aren't etch rates. They can jump by several eV between coverages, with how well the hole heals. Of about 1,600 whose remaining atoms another calculation also reached, a fifth were over 10% lower with the rest in its lowest known form. RPBE's removal energies can be far below the others'. In one test each on Si, TiN and HfO₂, relaxing the slabs in RPBE at its own volume raised them by 1, 5 and 19% (up to 0.65 eV), which closed under a fifth of that difference. A second search, twice as hard and from another seed, ended over 0.05 eV a cell above or below the first in 3 of 78 plain overlayers, and in 33 of 76 rebuilt layers. Those 33 differed by a median 3% of the mean reaction energy (0.04 eV), and four by over 10%. On the same structures and one k-point, VASP differed from our DFT code by a mean 0.7% in both 173 reaction energies (0.01 eV) and 100 removal energies (0.03 eV).", "lowest_structure_in_r²SCAN+rVV10": "The added atoms lie on the surface, and break none of its back bonds.", "reaction_energies_eV (negative is downhill)": [{"reaction": "O(surface) + 2 HF(g) → 2 F(surface) + H₂O(g)", "mean_from_the_starting_surface": {"r²SCAN+rVV10": -2.15, "RPBE": -1.47, "rev-vdW-DF2": -1.75, "HSE06": -1.87}, "methods_on_its_sign": "they agree", "mean_from_2_to_3_in_the_cell": {"r²SCAN+rVV10": -1.98, "RPBE": -1.31, "rev-vdW-DF2": -1.59, "HSE06": -1.68}}, {"reaction": "O(surface) + F₂(g) → 2 F(surface) + 1/2 O₂(g)", "mean_from_the_starting_surface": {"r²SCAN+rVV10": -5.29, "RPBE": -4.5, "rev-vdW-DF2": -4.75, "HSE06": -5.07}, "methods_on_its_sign": "they agree"}], "taking_off_an_atom": {"about": "The energy to take one atom of the surface into the gas, alone or with ligands from within 5 Å. PET-MAD-S ranked up to 12 unlike atoms that have enough within that reach, mostly with only their own and the nearest others, and DFT relaxed what the easiest of those left behind. That had no further search, so each value is an upper bound on its reaction's energy in this cell. A lone atom was taken from a modified site. Bonds and moves are net changes, since a like atom can drop into the hole. Only these products were tried.", "from_this_surface": [{"leaves_as": "SnF₄(g)", "its_unpaired_electrons_in_r²SCAN+rVV10": 0, "energy_eV": {"r²SCAN+rVV10": 7.01, "RPBE": 3.69, "rev-vdW-DF2": 5.64, "HSE06": 5.67}, "methods_on_the_sign": "they agree", "bonds_cut": {"Sn–O": 5, "Sn–F": 5}, "net_bonds_gained_by_the_rest": {"Sn–O": 1}, "its_ligands": "It had 1 of its 4 ligands, and took 3 from other atoms.", "atoms_tried": 3, "largest_move_of_the_rest_Å": 3.12}]}, "the_modified_layer": {"about": "All in r²SCAN+rVV10, as means over each group. For the surface's own atoms, two numbers are the values before and after the modification. Bonds are judged by distance. A back bond joins two of the starting surface's atoms, other than H and terminal groups, and counts as broken once it's 25% longer or another atom has gone into it. ICOHP (more negative for a stronger covalent bond, and not a bond energy) and the bond order ICOBI come from our DFT code's own, still provisional projection, and compare only between bonds of the same elements. Bader's charges are left out where their basins are in doubt. Löwdin's depend on the projection, and show only trends.", "added_atoms": [{"atoms": "3 F, bonded to 2 Sn", "height_over_those_Å": 1.28, "Bader_charge_e": -0.74, "Löwdin_charge_e": -0.48, "F–Sn": {"length_Å": 2.089, "ICOHP_eV": -3.71, "ICOBI": 0.34}}, {"atoms": "3 F, bonded to 1 Sn", "height_over_those_Å": 1.91, "Bader_charge_e": -0.72, "Löwdin_charge_e": -0.54, "F–Sn": {"length_Å": 1.914, "ICOHP_eV": -5.9, "ICOBI": 0.58}}], "lowest_and_highest_added_atom_over_the_starting_top_Å": [-0.02, 0.55], "mean_distance_to_the_nearest_like_added_atom_Å": {"F": 3.3}, "the_surface's_atoms": [{"atoms": "9 Sn, bonded to 1 F of the added atoms", "rise_Å": -0.02, "Bader_charge_e": [2.55, 2.63], "change_of_Löwdin_charge_e": 0.06, "back_bonds_an_atom": {"before": 5.7, "kept": 5.0, "lost_in_the_exchange": 0.7}, "kept_back_bonds": {"to": "O", "length_Å": [2.081, 2.069], "ICOHP_eV": [-4.54, -4.66], "ICOBI": [0.497, 0.497]}}], "broken_back_bonds_in_the_cell": 0}, "levels_eV": {"about": "The edges are the highest filled and lowest empty levels on the mesh, from the vacuum over the top face. The whole slab's are often states of its untreated back, so the upper half's take only levels with a third or more of their weight above about the starting slab's middle, and can jump by 1 eV or more as a level crosses that share. They are a thin slab's, which may be surface states, and aren't the bulk's ionisation energy or electron affinity.", "edges": {"r²SCAN+rVV10": {"before": {"whole_slab": [-7.85, -6.41], "upper_half": [-7.85, -6.41]}, "after": {"whole_slab": [-8.68, -7.17], "upper_half": [-8.82, -6.56]}}, "HSE06": {"before": {"whole_slab": [-8.66, -6.23], "upper_half": [-8.66, -6.23]}, "after": {"whole_slab": [-9.51, -7.01], "upper_half": [-9.7, -6.37]}}}, "rise_of_the_vacuum_level_over_the_held_atoms'_potential": {"r²SCAN+rVV10": 0.83, "RPBE": 0.86, "rev-vdW-DF2": 0.85, "HSE06": 0.85}}, "other_structures": {"others_that_r²SCAN+rVV10_relaxed_to_within_0.01_to_0.2_eV_a_cell": 2, "some_with_other_sites_or_bonds (which needn't be the next lowest)": [{"r²SCAN+rVV10_energy_above_this_one_eV_a_cell": 0.85, "added_atoms": "3 F bonded to 1 Sn; 2 F bonded to 2 Sn; 1 F bonded to 3 Sn, with at least one of those over 0.6 Å above it. Broken bonds of the surface's own: 0."}]}, "structure": {"about": "Relaxed in r²SCAN+rVV10, in Cartesian Å, and without its 102 deepest atoms.", "cell": [[11.709, 0.0, 0.0], [4.018, 10.997, 0.0], [0.0, 0.0, 32.0]], "added": ["F 8.60 10.02 15.44", "F 9.83 2.69 15.44", "F 3.36 6.35 15.44", "F 5.22 3.69 14.86", "F 11.69 0.02 14.86", "F 10.47 7.36 14.86"], "others": ["O 2.65 1.79 14.81", "O 7.89 5.46 14.81", "O 13.13 9.13 14.81", "Sn 1.36 0.93 13.59", "Sn 6.61 4.60 13.59", "Sn 11.85 8.26 13.59", "Sn 3.90 2.70 13.58", "Sn 9.14 6.37 13.58", "Sn 14.38 10.04 13.58", "O 10.43 4.75 13.54", "O 5.19 1.09 13.54", "O 3.96 8.42 13.54", "O 12.92 6.50 13.54", "O 6.46 10.16 13.54", "O 7.68 2.83 13.54", "Sn 9.78 2.76 13.53", "Sn 3.31 6.42 13.53", "Sn 8.55 10.09 13.53", "O 11.86 2.61 13.49", "O 5.40 6.27 13.49", "O 10.64 9.94 13.49", "O 2.74 4.41 13.49", "O 7.98 8.08 13.49", "O 9.20 0.75 13.49", "Sn 12.43 4.55 13.30", "Sn 5.96 8.21 13.30", "Sn 7.19 0.88 13.30", "O 11.70 0.00 12.31", "O 5.24 3.67 12.31", "O 10.48 7.33 12.31", "O 2.65 1.79 12.19", "O 7.89 5.46 12.19", "O 13.13 9.12 12.19", "O 9.77 2.76 11.42", "O 3.31 6.43 11.42", "O 8.55 10.10 11.42", "O 12.41 4.58 11.32", "O 5.94 8.24 11.32", "O 7.17 0.91 11.32"]}, "beyond_DFT": {"method": "The RPA is exact exchange and the random-phase approximation's correlation on PBEsol's orbitals, in our DFT code, as single points without spin on the r²SCAN+rVV10 structures, and rSE adds renormalised single excitations. The slabs have one shifted k-point, or 2×2 where that needed a large correction, and 10 Å or more of vacuum, and the response a cutoff of 200 eV, with our DFT code's own corrections for the mesh and that cutoff. A 2×2 mesh moved three such energies by at most 2%, and six with large corrections by 1 to 22% (about 0.02 eV at most). 400 eV moved three on Si(100) by about 1%. These values haven't been checked against measurements.", "k_mesh": "1×1", "reaction": "O(surface) + 2 HF(g) → 2 F(surface) + H₂O(g)", "mean_from_the_starting_surface_eV": {"RPA": -1.82, "RPA+rSE": -1.91}}, "run_times": ["r²SCAN+rVV10 relaxation of the starting surface in our DFT code, with other functionals' single points (144 atoms): 1,096 s on 16 vCPUs (AMD EPYC).", "r²SCAN+rVV10 relaxations of a gas in our DFT code, with other functionals' single points, 5 runs (2 to 5 atoms): 143 to 1,851 s each on 8 vCPUs (AMD EPYC, Intel Xeon).", "relaxations with the treatment undone, on the learned potential PET-MAD-S (1.6): 150 s on 16 vCPUs (Intel Xeon).", "HSE06 single points in our DFT code, from r²SCAN+rVV10's states, 2 runs (144 to 147 atoms): 2,772 to 4,299 s each on 32 vCPUs (AMD EPYC 9755).", "basin hopping on the learned potentials PET-MAD-XS and PET-MAD-S (1.6), 2 runs (147 atoms): 3,701 to 4,126 s each on 16 vCPUs (AMD EPYC).", "r²SCAN+rVV10 relaxations of a coverage's candidates in our DFT code, with other functionals' single points (147 atoms): 2,317 s on 16 vCPUs (AMD EPYC).", "relaxations with a learned potential, and not DFT, 3 runs (147 atoms): 1 to 2 s each on one shared H100.", "r²SCAN+rVV10 relaxations of the surfaces that products leave behind, in our DFT code, with other functionals' single points (142 atoms): 2,028 s on 16 vCPUs (Intel Xeon).", "the RPA on PBEsol's orbitals, in our DFT code, 3 runs (3 to 147 atoms): 14 to 77 s each on one H100.", "the RPA on PBEsol's orbitals, in our DFT code (2 atoms): 10 s on one H200."]}